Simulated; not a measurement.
{"formula": "Nb3Co3N", "space_group": "Fd-3m", "property": "magnetic ground state among collinear orders", "method": {"name": "r²SCAN", "program": "dft", "known_error": "On metals of V to Ni other than oxides and halides in our tests, it told rightly whether a magnet has a net moment or is an antiferromagnet in 82 of 96, made strong magnets' net moments 14% too large on average, and gave moments to 13 of 22 that have no magnetic order. Its competing phases and elements may have used any of our builds. Put on one zero, their energies agreed within 0.13 meV per atom in nine of ten, but about one magnetic run in fifty ended in another state."}, "notes": ["The moments are spins alone, and a site's is that within a sphere whose radius is about 0.4 of its atom's shortest bond.", "A label such as Co1 counts that element's sites, in the structure's order.", "The polarisation is averaged over about 0.1 eV.", "Moments that are too large can reverse the polarisation's sign, as they do in iron.", "In our tests r²SCAN made most magnetic metals' net moments too large, a few by over half. A weak moment can be several times too large, and even a large one may not be real.", "r²SCAN puts the magnetic metals Cr, Fe and Co too low in energy beside many of their compounds, so this crystal's energy above the hull may be too high."], "caution": "Some of these results are doubtful; see the notes after them.", "structure": {"origin_choice": 2, "cell": {"a": 11.293}, "sites": [["Nb", "48f", 0.4303, 0.125, 0.125], ["Co", "16c", 0, 0, 0], ["Co", "32e", 0.2024, 0.2024, 0.2024], ["N", "16d", 0.5, 0.5, 0.5]], "relaxed_in": "r²SCAN", "starting_structure": "a calculated one from the Alexandria database"}, "values": {"magnetic_order": "ferromagnetic", "kind_of_order_is_decided_in_this_method": true, "net_moment_μB_per_formula_unit": 4.82, "magnetisation_T": 0.62, "site_moments_μB": {"Co1": 1.84, "Co2": 1.71}, "spin_polarisation_at_fermi_level_percent": 9, "list_of_orders": [{"order": "parallel spins", "energy_meV_per_magnetic_atom": 0}, {"order": "spins opposed in half of the Co1–Co2 pairs at 2.41 Å, none of the Co1–Co1 pairs at 3.99 Å and all of the Co2–Co2 pairs at 4.13 Å", "energy_meV_per_magnetic_atom": 74}, {"order": "spins opposed in 1/3 of the Co1–Co2 pairs at 2.41 Å, 2/3 of the Co1–Co1 pairs at 3.99 Å and 2/3 of the Co2–Co2 pairs at 4.13 Å", "energy_meV_per_magnetic_atom": 75}, {"order": "spins opposed in all of the Co1–Co2 pairs at 2.41 Å, none of the Co1–Co1 pairs at 3.99 Å and none of the Co2–Co2 pairs at 4.13 Å (1.1 to 1.7 μB on Co)", "energy_meV_per_magnetic_atom": 128}]}, "ground_state": {"method": "r²SCAN", "program": "dft", "energy_above_hull_meV_per_atom": 19}, "notes_on_the_results": {"notes": ["By their coarse meshes of k-points, the list's energies can be several meV off.", "This is the lowest state found from 11 collinear starts. The list's distances and energies, per Co, are from rougher runs with fewer k-points, on the structure relaxed from parallel spins. With the two compared states relaxed and with the full k-points, the best other state (spins opposed in 1/3 of the Co1–Co2 pairs at 2.41 Å, 2/3 of Co1–Co1 at 3.99 Å and 2/3 of Co2–Co2 at 4.13 Å) lies 51 meV per Co higher. The list leaves out further states, from +80 up."]}}